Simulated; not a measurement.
{"formula": "PbO", "space_group": "I4/m", "property": "spin–orbit splittings at the band edges", "method": {"name": "r²SCAN with spin–orbit coupling", "program": "dft", "known_error": "In our tests on 11 semiconductors with no atom heavier than tellurium, r²SCAN's split-off energies were typically 5% under the measured ones (in Carrier and Wei, arXiv:cond-mat/0403409), while its gaps are usually too narrow, and its spin splittings have had only one test against measurement (Sakano et al., arXiv:1205.3005)."}, "notes": ["The bands, and so the gap, were made self-consistent with spin–orbit coupling, with no atom moved.", "The crystal has an inversion, which with time reversal keeps every level twofold, so no band's spins are split.", "Coordinates of k are in the reciprocal axes of the conventional cell.", "The remaining notes are on the crystal's structure and ground state.", "The gap in r²SCAN+rVV10 is typically 20 to 30% too narrow, by our tests."], "caution": "The crystal's structure or ground state is in some doubt; see the notes after the results.", "values": {"r²SCAN_gap_without_the_coupling_eV": 1.66, "r²SCAN_gap_with_the_coupling_eV": 1.61, "valence_top_at": "near k = (0, 0, 0.16)", "conduction_bottom_at": "zone-boundary point k = (0.5, 0.5, 0)", "valence_spin_splitting_meV": 0, "valence_spin_splitting_coefficient_α_eV_Å": 0, "conduction_spin_splitting_meV": 0, "conduction_spin_splitting_coefficient_α_eV_Å": 0}, "measured": ["Measured on PbO (tetragonal, P4/nmm): band gap 1.9 eV (indirect).", "Measured on PbO (α-PbO litharge, tetragonal, P4/nmm): band gap 1.92 eV."], "structure": {"cell": {"a": 10.194, "c": 3.454}, "sites": [["Pb", "8h", 0.066, 0.2575, 0], ["O", "8h", 0.1295, 0.6437, 0]], "relaxed_in": "r²SCAN+rVV10", "starting_structure": "a calculated one from the Alexandria database"}, "ground_state": {"method": "r²SCAN+rVV10", "program": "dft", "energy_above_hull_meV_per_atom": 124, "magnetic_order": "none"}, "notes_on_the_results": {"notes": ["Without the coupling, neither edge is a threefold level that lies clear of the other bands, so no split-off energy is given.", "The remaining notes are on the crystal's structure and ground state.", "The crystal lies 124 meV per atom above another structure of this formula, a measured one (COD 9012701) in space group P4/nmm."]}, "run_times": {"this_property": ["r²SCAN single point, 2 runs (8 atoms): 5 s (81 k-points) and 9 s (324 k-points) on 4 vCPUs (AMD EPYC).", "r²SCAN single point with band energies, 2 runs (8 atoms, 81 k-points): 8 s (bands at 24 k-points) and 13 s (bands at 69 k-points) on 4 vCPUs (AMD EPYC).", "r²SCAN+SOC single point with band energies (8 atoms, 81 k-points, with a search for the band edges over many further k-points): 10 s on 16 vCPUs (AMD EPYC).", "Together these used 5.0 vCPU-minutes."]}}